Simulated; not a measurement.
{"formula": "La5S4Br", "space_group": "R-3m", "property": "band gap", "method": {"name": "HSE06, without phonons or spin–orbit coupling", "program": "dft", "known_error": "In our tests HSE06 closed several narrow gaps, of up to 0.3 eV, and an optical one of 0.75 eV. A zero can also be false where the real crystal has a lower symmetry."}, "notes": ["The calculation keeps the crystal's symmetry, so it could miss a gap that needs orbitals or charges to order, or atoms to pair."], "values": {"band_gap_eV": 0.0}, "structure": {"cell": {"a": 4.152, "c": 51.928}, "sites": [["La", "3a", 0, 0, 0], ["La", "6c", 0, 0, 0.2055], ["La", "6c", 0, 0, 0.3988], ["S", "6c", 0, 0, 0.0974], ["S", "6c", 0, 0, 0.3008], ["Br", "3b", 0, 0, 0.5]], "relaxed_in": "r²SCAN+rVV10", "starting_structure": "a calculated one from the Alexandria database"}, "ground_state": {"method": "r²SCAN+rVV10", "program": "dft", "energy_above_hull_meV_per_atom": 15, "band_gap_eV": 0.0, "magnetic_order": "none"}, "run_times": {"this_property": ["HSE06 single point with band energies (10 atoms, 100 k-points, bands at 11 k-points): 38 s on 16 vCPUs (Intel Xeon)."]}}